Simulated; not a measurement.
{"formula": "MnPd9In2", "space_group": "P4/mmm", "property": "Bader charges", "method": {"name": "r²SCAN, with Bader's analysis of the density", "program": "our DFT code", "known_error": "In our tests on over 100 crystals, our DFT code's and VASP's mean charges of an element differed by 0.01 e in the median, and by about 0.3 e at most, in perchlorates, where our DFT code's match a calculation with all the electrons."}, "notes": ["A Bader charge is not an oxidation state: in a salt it's usually smaller, and in an alloy it also counts how the atoms share the space.", "Our own script averages the atoms' charges, and gives any maximum of the density on a bond between two like atoms of a non-metal or metalloid to those atoms.", "Electrons between the atoms, as in an electride, count as an atom's unless the density has a maximum there.", "The remaining notes are on the crystal's structure and ground state.", "r²SCAN can give a metal moments that are too large, or that the real one lacks, and can choose the wrong order."], "structure": {"cell": {"a": 3.978, "c": 11.819}, "sites": [["Mn", "1a", 0, 0, 0], ["Pd", "1c", 0.5, 0.5, 0], ["Pd", "2e", 0, 0.5, 0.5], ["Pd", "2h", 0.5, 0.5, 0.3291], ["Pd", "4i", 0, 0.5, 0.1602], ["In", "2g", 0, 0, 0.3308]], "relaxed_in": "r²SCAN", "starting_structure": "a calculated one from the Alexandria database"}, "values": {"mean_charges_e": {"Mn": 0.97, "Pd": -0.3, "In": 0.85}, "mean_basin_volumes_Å3": {"Mn": 10.9, "Pd": 16.3, "In": 14.5}}, "ground_state": {"method": "r²SCAN", "program": "our DFT code", "energy_above_hull_meV_per_atom": 22, "magnetic_order": "antiferromagnetic"}, "run_times": {"this_property": ["Our DFT code, r²SCAN single point with Bader charges (24 atoms, 324 k-points, spin-polarised): 58 s on 16 vCPUs (AMD EPYC)."]}}